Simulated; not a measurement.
{"subject": "3C-SiC with N on 3.7% of the C sites (1.8×10²¹ cm⁻³)", "series": ["Dopants on 3.7% of the C sites of 3C-SiC (1.8×10²¹ cm⁻³)", "N on C in 3C-SiC"], "host": {"name": "3C-SiC", "space_group": "F-43m", "conventional_vectors_ang": {"a": [4.357, 0.0, 0.0], "b": [0.0, 0.0, 4.357], "c": [0.0, -4.357, 0.0]}, "about": "Its lattice was relaxed beforehand in our DFT code, with r²SCAN.", "conduction_edge_at": "X", "valence_edge_at": "Γ"}, "cell": {"about": "One neutral dopant in a periodic cell with the undoped lattice, so the dopants form an ordered array, all of them substitutional, with no pairs, clusters or compensating defects. It doesn't show whether so much can be dissolved, or how much of it would be active in a real sample. In particular, one neutral dopant can't form a negative DX centre by taking another's electron.", "formula": "Si27C26N", "nearest_dopants_apart_ang": 9.2, "vectors_ang": [[0.0, 6.535, 6.535], [6.535, 0.0, 6.535], [6.535, 6.535, 0.0]]}, "structure": {"method": "r²SCAN in VASP 6.6.1 (our patched build), on a k-mesh of 3×3×3, through Γ, with our own optimiser. PBEsol first relaxed 6 starts with no symmetry in a cell of 64 atoms: the dopant on its site, with its neighbours moved out or in, with a bond broken in either of two ways, and shaken. r²SCAN then relaxed the lowest few there, each with the symmetry that it nearly had, and the best once more with no symmetry and a bond stretched. The lowest, and up to three others that might be lower at this concentration, were then relaxed in this cell. A form with less symmetry is taken only if it's lower by about 0.03 eV. In r²SCAN, a dopant whose valence differs from the replaced atom's began with a moment, and unless one is given lost it, or was lower without it. A hybrid's own relaxation, which wasn't run, might trap a carrier that this leaves free.", "site": "C site, beside 4 Si", "point_group": "-43m", "keeps_the_site's_symmetry": true, "dopant's_move_ang": 0.0, "bonds_ang": ["Si 1.916", "Si 1.916", "Si 1.916", "Si 1.916"], "the_replaced_atom's_bonds_ang": ["Si 1.887", "Si 1.887", "Si 1.887", "Si 1.887"], "atoms_near_the_dopant_ang": ["N 0.000 0.000 0.000", "Si -1.106 1.106 1.106", "Si -1.106 -1.106 -1.106", "Si 1.106 1.106 -1.106", "Si 1.106 -1.106 1.106", "C 2.170 2.170 0.005", "C 2.170 0.005 2.170", "C 0.005 -2.170 -2.170", "C 2.170 -0.005 -2.170", "C 2.170 -2.170 -0.005", "C -2.170 -2.170 0.005", "C -0.005 -2.170 2.170", "C -2.170 0.005 -2.170", "C -0.005 2.170 -2.170", "C 0.005 2.170 2.170", "C -2.170 -0.005 2.170", "C -2.170 2.170 -0.005", "Si 1.088 3.274 1.088", "Si -3.275 -1.088 1.088", "Si 1.088 1.088 3.275", "Si -1.088 -1.088 3.274", "Si -3.275 1.088 -1.088", "Si -1.088 3.274 -1.088", "Si 1.088 -1.088 -3.275", "Si 1.088 -3.275 -1.088", "Si 3.274 -1.088 -1.088", "Si 3.274 1.088 1.088", "Si -1.088 -3.274 1.088", "Si -1.088 1.088 -3.274"]}, "lattice_strain": {"method": "r²SCAN in VASP 6.6.1 (our patched build): the doped cell's stress, less the undoped cell's and corrected for the plane waves' cutoff and the forces left on its atoms, over the host's stiffness. This is the strain that would free the cell, to first order, averaged over the dopant's orientations. It includes the free carriers' own effect. The bands below are at the undoped lattice, and the gap's further change is the undoped host's under this strain, in r²SCAN.", "known_error": "Against measured lattices, for 17 dopants in Si, Ge, diamond, GaAs, GaSb and two oxides, the median error in the strain over the dopants' density was 0.25 Å³, or 9%, with every sign right, which passed our check. In those oxides, Nb's in SrTiO₃ was 1% too large, and Sn's in In₂O₃ 37% too small. It has no layered host.", "mean_linear_strain_percent": -0.174, "linear_strain_over_the_dopants'_density_ang3": -0.97, "gap's_further_change_eV": -0.003}, "bands": {"method": "Each method is a self-consistent run in VASP 6.6.1 (our patched build) on the structure above, with a Gaussian smearing of 0.08 eV and no spin–orbit coupling. Our own script unfolds its orbitals by projecting them on the host's Bloch states. A doped cell's band edge is where most of the weight of the host's edge state has gone, so the dopant's own states may lie in the gap beyond it. Where the dopant splits degenerate states, an edge or valley is the mean of those that fold onto one k-point of the cell. Changes are from the same cell with no dopant, and an edge's own shift is against the mean potential at the cores of the host's atoms beyond the dopant's neighbours. A share on an atom is that of the weight within all the atoms' spheres. Carriers count as free where over half of their orbital (or 35%, if that gives a whole number of them) lies on the host's few states nearest the edge, or nearly all on its nearest dozen, and the edge itself holds some. Two filled orbitals that share one such state evenly count as one. The plane waves reach 430 eV, with the PAW files C_GW, N_GW and Si_GW. The undoped host's Fermi surface for that many carriers comes from fine k-meshes of its primitive cell, in the same method, at 0 K, and gives the rigid bands' values. The unfolded band's shift and slope at 2 pairs of k-points then give the values with the dopant, and those with the same carriers in a uniform background in its place. Those points lie away from the array's Bragg planes, on HSE06's surface for the nearest of 0.5, 1, 2 or 3 carriers in the cell. An ordered array also slows an orbital just by mixing in the host's states that it folds nearby, as a random alloy wouldn't. So the slope is divided by that which the same mixture of up to 14 of the nearest would have in the rigid bands. The Fermi level and the edges keep the array's repulsion between those states, except among nearly level ones, whose mean is taken. The optical mass is ne²/ε₀ωp², with ωp unscreened, so a measured plasma edge lies lower by about √ε∞. It has no enhancement by phonons. None of these functionals has the carriers' dynamical screening, which narrows a real doped crystal's gap, and only the hybrid has part of their exchange. The array folds host states near the conduction edge onto each other, and the dopant's self-consistent potential mixes them. The scattering potential is the root-mean-square matrix element between those that first become nearly level, about 0.89 eV from the edge and 0.96 Å⁻¹ apart, times the cell's volume. Where a second band is nearly level at the same wavevector, the mean includes the element with it too, which may be zero by symmetry. In the Born approximation the rate of scattering between them goes as its square. It isn't a mobility, and says nothing of scattering between other states. It's left out where the dopant mixes them strongly with further levels.", "known_error": "The masses missed our check against measured plasma energies: for 10 pairs of host and dopant, HSE06's median error was 32%, and the meta-GGAs' 19 to 34%. In HSE06, Mo in In₂O₃ got no mass, and counts as a miss. P in Ge was within 1%, Sn in In₂O₃ about 10% too light, C in GaAs 45% too heavy, and Nb in SrTiO₃ 65% too light. Two labs' masses for Al in ZnO themselves differ by a factor of 1.8. The rise of the absorption edge, or of the Fermi level over the valence edge, missed our check: for 10 donors in oxides and GaN, HSE06's was always above the measured one, by a median of 0.24 eV, or 82%, and the meta-GGAs' by 0.23 to 0.29 eV. It had the right order in 39 of the 41 pairs of one lab's samples that differ by over 0.05 eV. The gap's narrowing by carriers missed our check: for Si in β-Ga₂O₃ and Zn in GaAs, HSE06 gave only about 12% of that inferred from measurements, and the meta-GGAs about 5%. In our tests on F in ZnO and Al in Si, a cutoff of 620 eV with finer grids moved the meta-GGAs' change of gap, Fermi level and mass by at most 1%. For Al in 54 atoms of Si, a finer k-mesh moved HSE06's by 3%, 1% and under 1%. The array's shape matters. For 147 dopants in two shapes of cell, scaled to one concentration, r²SCAN's change of gap differed by a median of 0.012 eV (28% of it), and for one in ten by over 0.04 eV, or more than its own size. Between two shapes of cell, for 120 donors and acceptors in r²SCAN, the dopant's effect on the Fermi level differed by a median of 0.006 eV (2% of its depth), and for one in ten by over 0.04 eV (9%). Its effect on the mass differed by under 4% of the mass for nine in ten.", "HSE06, a screened hybrid": {"k_mesh": "2×2×2, through Γ", "spin": "It was run without spin.", "outcome": "Each dopant gives 1 free electron to the host's conduction band, or 1.8×10²¹ cm⁻³.", "undoped_gap_eV": 2.224, "gap_change_eV": -0.059, "conduction_edge": {"shift_eV": -0.134, "weight_kept_percent": 99, "on_the_dopant_percent": 1.6}, "valence_edge": {"shift_eV": -0.075, "weight_kept_percent": 96, "on_the_dopant_percent": 0.9}, "free_electrons": {"with_the_dopant": {"fermi_level_above_the_conduction_edge_eV": 0.722, "fermi_level_above_the_valence_edge_eV": 2.887, "optical_mass_in_electron_masses": 0.367, "unscreened_plasma_energy_eV": 2.59}, "undoped_in_a_uniform_background": {"gap_change_eV": -0.076, "fermi_level_above_the_conduction_edge_eV": 0.745, "optical_mass_in_electron_masses": 0.363, "unscreened_plasma_energy_eV": 2.61}, "undoped_with_rigid_bands": {"fermi_level_above_the_conduction_edge_eV": 0.728, "optical_mass_in_electron_masses": 0.37, "unscreened_plasma_energy_eV": 2.58, "states_at_the_fermi_level_per_eV_cm3": 4.2e+21}}, "band_at_the_fermi_surface": {"slope_over_the_undoped_band's": 1.01, "at_each_pair_of_k_points": [1.01, 1.01], "with_only_the_seven_nearest_put_down_to_the_array": 1.01, "with_the_array's_own_slowing": 0.97, "weight_kept_percent": 95, "on_the_dopant_percent": 2.8, "mostly_in_its_shell": "s", "on_the_replaced_atom_when_undoped_percent": 1.2}, "scattering_potential_for_electrons_eV_ang3": 31.0}, "r²SCAN, a meta-GGA": {"k_mesh": "6×6×6, through Γ", "spin": "It was run without spin.", "outcome": "Each dopant gives 1 free electron to the host's conduction band, or 1.8×10²¹ cm⁻³.", "undoped_gap_eV": 1.72, "gap_change_eV": -0.007, "conduction_edge": {"shift_eV": -0.082, "weight_kept_percent": 99, "on_the_dopant_percent": 1.6}, "valence_edge": {"shift_eV": -0.075, "weight_kept_percent": 96, "on_the_dopant_percent": 0.9}, "free_electrons": {"with_the_dopant": {"fermi_level_above_the_conduction_edge_eV": 0.691, "fermi_level_above_the_valence_edge_eV": 2.404, "optical_mass_in_electron_masses": 0.384, "unscreened_plasma_energy_eV": 2.53}, "undoped_in_a_uniform_background": {"gap_change_eV": -0.016, "fermi_level_above_the_conduction_edge_eV": 0.712, "optical_mass_in_electron_masses": 0.379, "unscreened_plasma_energy_eV": 2.55}, "undoped_with_rigid_bands": {"fermi_level_above_the_conduction_edge_eV": 0.711, "optical_mass_in_electron_masses": 0.38, "unscreened_plasma_energy_eV": 2.55, "states_at_the_fermi_level_per_eV_cm3": 4.3e+21}, "rigid_bands'_change_with_spin_orbit_coupling": {"fermi_level's_depth_eV": 0.0, "optical_mass_percent": 0}}, "band_at_the_fermi_surface": {"slope_over_the_undoped_band's": 0.99, "at_each_pair_of_k_points": [0.99, 0.99], "with_only_the_seven_nearest_put_down_to_the_array": 0.99, "with_the_array's_own_slowing": 0.95, "weight_kept_percent": 96, "on_the_dopant_percent": 2.8, "mostly_in_its_shell": "s", "on_the_replaced_atom_when_undoped_percent": 1.1}, "scattering_potential_for_electrons_eV_ang3": 28.0}, "TASK, a meta-GGA made for band gaps": {"k_mesh": "6×6×6, through Γ", "spin": "It was run without spin.", "outcome": "Each dopant gives 1 free electron to the host's conduction band, or 1.8×10²¹ cm⁻³.", "undoped_gap_eV": 1.99, "gap_change_eV": -0.035, "conduction_edge": {"shift_eV": -0.117, "weight_kept_percent": 99, "on_the_dopant_percent": 1.6}, "valence_edge": {"shift_eV": -0.082, "weight_kept_percent": 96, "on_the_dopant_percent": 0.8}, "free_electrons": {"with_the_dopant": {"fermi_level_above_the_conduction_edge_eV": 0.745, "fermi_level_above_the_valence_edge_eV": 2.7, "optical_mass_in_electron_masses": 0.358, "unscreened_plasma_energy_eV": 2.63}, "undoped_in_a_uniform_background": {"gap_change_eV": -0.053, "fermi_level_above_the_conduction_edge_eV": 0.766, "optical_mass_in_electron_masses": 0.353, "unscreened_plasma_energy_eV": 2.64}, "undoped_with_rigid_bands": {"fermi_level_above_the_conduction_edge_eV": 0.761, "optical_mass_in_electron_masses": 0.356, "unscreened_plasma_energy_eV": 2.64, "states_at_the_fermi_level_per_eV_cm3": 4e+21}}, "band_at_the_fermi_surface": {"slope_over_the_undoped_band's": 0.99, "at_each_pair_of_k_points": [1.0, 0.99], "with_only_the_seven_nearest_put_down_to_the_array": 0.99, "with_the_array's_own_slowing": 0.96, "weight_kept_percent": 96, "on_the_dopant_percent": 2.6, "mostly_in_its_shell": "s", "on_the_replaced_atom_when_undoped_percent": 1.1}, "scattering_potential_for_electrons_eV_ang3": 30.0}, "LAK, a meta-GGA made for gaps and bonding": {"k_mesh": "6×6×6, through Γ", "spin": "It was run without spin.", "outcome": "Each dopant gives 1 free electron to the host's conduction band, or 1.8×10²¹ cm⁻³.", "undoped_gap_eV": 2.132, "gap_change_eV": -0.048, "conduction_edge": {"shift_eV": -0.122, "weight_kept_percent": 99, "on_the_dopant_percent": 1.6}, "valence_edge": {"shift_eV": -0.074, "weight_kept_percent": 96, "on_the_dopant_percent": 0.9}, "free_electrons": {"with_the_dopant": {"fermi_level_above_the_conduction_edge_eV": 0.676, "fermi_level_above_the_valence_edge_eV": 2.76, "optical_mass_in_electron_masses": 0.39, "unscreened_plasma_energy_eV": 2.52}, "undoped_in_a_uniform_background": {"gap_change_eV": -0.06, "fermi_level_above_the_conduction_edge_eV": 0.699, "optical_mass_in_electron_masses": 0.384, "unscreened_plasma_energy_eV": 2.54}, "undoped_with_rigid_bands": {"fermi_level_above_the_conduction_edge_eV": 0.694, "optical_mass_in_electron_masses": 0.387, "unscreened_plasma_energy_eV": 2.53, "states_at_the_fermi_level_per_eV_cm3": 4.4e+21}}, "band_at_the_fermi_surface": {"slope_over_the_undoped_band's": 0.99, "at_each_pair_of_k_points": [0.99, 0.99], "with_only_the_seven_nearest_put_down_to_the_array": 0.99, "with_the_array's_own_slowing": 0.95, "weight_kept_percent": 95, "on_the_dopant_percent": 2.8, "mostly_in_its_shell": "s", "on_the_replaced_atom_when_undoped_percent": 1.1}, "scattering_potential_for_electrons_eV_ang3": 31.0}, "agreement": "The methods agree on the number of free carriers. At the undoped lattice the gap narrows in HSE06, TASK and LAK, and changes by no more than 0.01 eV in r²SCAN. Against the rigid bands', the optical mass changes by no more than 8% in HSE06, r²SCAN, TASK and LAK."}, "run_times": ["PBEsol relaxation of a doped cell in VASP, 6 runs (64 atoms): 179 to 429 s each on 8 vCPUs (AMD EPYC, Intel Xeon).", "r²SCAN relaxation of a doped cell in VASP (64 atoms): 524 s on 16 vCPUs (AMD EPYC).", "r²SCAN relaxation of a doped cell in VASP (64 atoms): 1,083 s on 32 vCPUs (Intel Xeon).", "r²SCAN relaxation of a doped cell in VASP (54 atoms): 411 s on 8 vCPUs (AMD EPYC).", "r²SCAN bands of the doped cell in VASP (54 atoms): 463 s on 16 vCPUs (Intel Xeon).", "r²SCAN stress of the doped cell in VASP (54 atoms): 613 s on 16 vCPUs (AMD EPYC).", "r²SCAN stress of the undoped cell in VASP (54 atoms): 946 s on 16 vCPUs (AMD EPYC).", "r²SCAN bands of the undoped cell in VASP (54 atoms): 290 s on 32 vCPUs (AMD EPYC).", "r²SCAN bands of the undoped cell with carriers in a uniform background in VASP (54 atoms): 388 s on 16 vCPUs (AMD EPYC).", "TASK bands of the doped cell in VASP (54 atoms): 413 s on 16 vCPUs (Intel Xeon).", "TASK bands of the undoped cell in VASP (54 atoms): 281 s on 32 vCPUs (AMD EPYC).", "TASK bands of the undoped cell with carriers in a uniform background in VASP (54 atoms): 457 s on 16 vCPUs (AMD EPYC).", "LAK bands of the doped cell in VASP (54 atoms): 416 s on 16 vCPUs (AMD EPYC).", "LAK bands of the undoped cell in VASP (54 atoms): 185 s on 32 vCPUs (AMD EPYC).", "LAK bands of the undoped cell with carriers in a uniform background in VASP (54 atoms): 475 s on 16 vCPUs (AMD EPYC).", "HSE06 bands of the doped cell in VASP (54 atoms): 878 s on 32 vCPUs (Intel Xeon).", "HSE06 bands of the undoped cell in VASP (54 atoms): 995 s on 32 vCPUs (AMD EPYC).", "HSE06 bands of the undoped cell with carriers in a uniform background in VASP (54 atoms): 1,065 s on 32 vCPUs (AMD EPYC)."]}